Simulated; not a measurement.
{"formula": "LiUF5", "space_group": "I4_1/a", "property": "refractive index and optical absorption", "method": {"name": "r²SCAN+U by independent particles, moved to HSE06's gap, without excitons, local fields, phonons or spin–orbit coupling", "program": "dft", "known_error": "We have no test on magnets, and in our tests on 54 other crystals with direct gaps over 1.2 eV, it missed the refractive index measured below the gap by 3% on average."}, "notes": ["In a magnet one shift for all transitions is crude, and those within an ion's own shell, which colour many such crystals, are missing. With uranium, spin–orbit coupling could lower the edge by anything from almost nothing to about 1.2 eV, and no value from this spectrum is corrected for that. If p, d or f levels of uranium form a band edge, spin–orbit coupling mixes them, which can brighten a weak or forbidden transition, though not one that parity forbids, and can shrink the spread between polarisations. r²SCAN+U misplaces the f levels of uranium, so the transitions from or to them are unreliable.", "Spin–orbit coupling, which is left out, splits a partly filled f shell, and may change the gap and this spectrum markedly.", "The onsets share the error of HSE06's gap. We have no test on such magnets, and in our tests on four magnetic dioxides of actinides HSE06 missed the measured gap by 0.3 eV on average.", "The remaining notes are on the crystal's structure and ground state.", "The ground state's moments on uranium are the spins alone, without the orbital moments that spin–orbit coupling brings. The real moments on uranium, and their order, may be quite different, or they may vanish.", "In our tests on UO₂, CeO₂ and CeF₃, the gap in r²SCAN+U was about 1 to 3 eV too narrow (against the measured gaps in Chen and Kaltsoyannis, J. Phys. Chem. C 126, 11426, 2022; Lukens et al., Chemical Science, 2023; and Itoh et al., Journal of Luminescence, 2009).", "r²SCAN+U can choose the wrong magnetic order, or give one to a crystal that really has none."], "caution": "The crystal's structure or ground state is in some doubt; see the notes after the results.", "values": {"refractive_index_at_long_wavelengths": 1.58, "electronic_permittivity": 2.49, "refractive_index_at_589_nm": 1.59, "refractive_index_at_589_nm_by_polarisation": {"across c": 1.6, "along c": 1.58}, "birefringence_at_long_wavelengths": 0.015, "birefringence_at_589_nm": 0.018, "abbe_number": 50, "onset_of_direct_absorption_at_1_per_μm_eV": 3.56, "onset_above_band_gap_eV": 0.22, "onset_of_direct_absorption_at_10_per_μm_eV": 6.89, "direct_absorption_at_589_nm_per_μm": 0, "efficiency_of_an_ideal_solar_cell_0.5_μm_thick_by_direct_absorption_percent": 1.1}, "structure": {"origin_choice": 2, "cell": {"a": 14.866, "c": 6.511}, "sites": [["Li", "16f", 0.0634, 0.1687, 0.2732], ["U", "16f", 0.0608, 0.0562, 0.7492], ["F", "16f", 0.0364, 0.0527, 0.3731], ["F", "16f", 0.0495, 0.1705, 0.9806], ["F", "16f", 0.066, 0.3568, 0.6742], ["F", "16f", 0.0721, 0.4559, 0.9961], ["F", "16f", 0.1565, 0.4541, 0.3854]], "relaxed_in": "r²SCAN+U (U = 1 eV on uranium)", "starting_structure": "a measured one from the Crystallography Open Database"}, "ground_state": {"method": "r²SCAN+U", "program": "dft", "energy_above_hull_meV_per_atom": 0, "magnetic_order": "ferromagnetic", "kind_of_order_is_decided_in_this_method": false}, "notes_on_the_results": {"notes": ["Every transition is moved up by 1.63 eV, which makes the least direct gap 3.34 eV, as in HSE06. That is also its band gap.", "The transition across r²SCAN+U's least direct gap, at Γ, is forbidden or nearly so: its Kane energy 2|p|²/m is under 0.01 eV. No transition at that point up to 3.0 eV higher has a mean Kane energy of 1 eV.", "Some polarisation reaches 1 per μm at 3.52 eV, and at 3.61 eV all of them do, a spread of 0.09 eV. By axis, it is first reached at 3.52 eV across c and 3.61 eV along c.", "Up to 10 eV, the mean ε₂, smoothed by 0.1 eV, has peaks of 0.19 at 3.7 eV, 0.68 at 7.1 eV and 2.0 at 8.2 eV.", "The remaining notes are on the crystal's structure and ground state.", "The magnetic order is undecided, since the lowest states are too close to rank with confidence."]}, "run_times": {"this_property": ["HSE06 single point with band energies, 2 runs (56 atoms, 3×3×3 k-mesh, bands at 1 k-point, spin-polarised): 22 to 25 min each on 32 vCPUs (Intel Xeon).", "PBEsol+U single point, 2 runs (56 atoms, 3 k-points, spin-polarised): 40 s to 2.3 min each on 4 vCPUs (AMD EPYC).", "PBEsol+U search for the lowest filling of the orbitals (56 atoms, 3 k-points, spin-polarised, light settings): 4.8 min on 4 vCPUs (AMD EPYC).", "r²SCAN+U single point with independent-particle optics, 2 runs (56 atoms, 81 k-points, spin-polarised): 4.9 min (1 k-point for the optics, 173 empty bands) and 50 min (254 empty bands, k·p interpolation between the k-points) on 16 vCPUs (AMD EPYC).", "Together these used 40 vCPU-hours."]}}